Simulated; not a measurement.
{"formula": "BiRhRuO6", "space_group": "P4_2nm", "property": "magnetic ground state among collinear orders", "method": {"name": "r²SCAN", "program": "dft", "known_error": "On oxides and halides that come out as metals without a U in our tests, it told rightly whether a magnet has a net moment or is an antiferromagnet in 25 of 44, and gave moments to 32 of 38 that have no magnetic order. Its competing phases and elements may have used any of our builds. Put on one zero, their energies agreed within 0.13 meV per atom in nine of ten, but about one magnetic run in fifty ended in another state."}, "notes": ["The moments are spins alone, and a site's is that within a sphere whose radius is about 0.4 of its atom's shortest bond. That holds only a third to three quarters of a 4d or 5d ion's spin.", "A label such as O1 counts that element's sites, in the structure's order.", "The values with spin–orbit coupling rest on a further run, with no atom moved and the spins started along c. All the others leave it out.", "Without a U, r²SCAN can turn an insulating oxide or halide with moments into a metal.", "The magnetic orders were compared without spin–orbit coupling, which is strong on Ru, and can change which is lowest.", "r²SCAN can give a metal moments that are too large, or that the real one lacks, and can choose the wrong order."], "caution": "Some of these results are doubtful; see the notes after them.", "structure": {"cell": {"a": 4.688, "c": 9.649}, "sites": [["Bi", "2a", 0, 0, 0], ["Rh", "2a", 0, 0, 0.3318], ["Ru", "2a", 0, 0, 0.668], ["O", "4c", 0.1758, 0.1758, 0.5018], ["O", "4c", 0.1975, 0.1975, 0.8192], ["O", "4c", 0.2022, 0.2022, 0.1754]], "relaxed_in": "r²SCAN", "starting_structure": "a calculated one from the Alexandria database"}, "values": {"magnetic_order": "antiferromagnetic", "kind_of_order_is_decided_in_this_method": true, "net_moment_μB_per_formula_unit": 0.0, "site_moments_μB": {"Rh": [0.06, -0.06], "Ru": [1.04, -1.04], "O1": [0.06, -0.06], "O2": [0.1, -0.1], "O3": [0.06, -0.06]}, "with_spin_orbit": {"sizes_of_spin_moments_μB": {"Ru": 1.03}}, "without_it_on_the_same_k_points": {"sizes_of_spin_moments_μB": {"Ru": 1.04}}, "list_of_orders": [{"order": "the ground state's order (spins opposed in all of the Ru–Ru pairs at 4.69 Å and half at 5.86 Å)", "energy_meV_per_magnetic_atom": -16.7}, {"order": "spins opposed in half of the Ru–Ru pairs at 4.69 Å and half at 5.86 Å", "energy_meV_per_magnetic_atom": -3.4}, {"order": "parallel spins", "energy_meV_per_magnetic_atom": 0}, {"order": "spins opposed in none of the Ru–Ru pairs at 4.69 Å and all at 5.86 Å", "energy_meV_per_magnetic_atom": 0.8}]}, "ground_state": {"method": "r²SCAN", "program": "dft", "energy_above_hull_meV_per_atom": 80}, "notes_on_the_results": {"notes": ["By their coarse meshes of k-points, the list's energies can be several meV off.", "Spins are opposed in all of the Ru–Ru pairs at 4.69 Å and in half at 5.85 Å. The spins form (111) layers 1.6 Å apart, two up and two down.", "This is the lowest state found from 11 collinear starts. The list's distances and energies, per Ru, are from rougher runs with fewer k-points, on the structure relaxed from parallel spins. With the two compared states relaxed and with the full k-points, this state lies 17.9 meV per Ru below parallel spins. The list leaves out further states, from +1.5 up."]}}